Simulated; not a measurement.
{"formula": "RbKS", "space_group": "Pnma", "property": "self-trapping of a carrier as a small polaron", "of": {"carrier": "electron"}, "method": {"name": "r²SCAN+rVV10 supercell at one k-point, searched from several distortions in PBEsol, with the carrier's self-interaction avoided by taking its energy from an orbital of the distorted, neutral cell and its forces from a run with a twentieth of it", "program": "VASP 6.6.1, with our DFT code for the permittivities", "known_error": "In 34 cases in oxides and halides, of which only three were free holes, it agreed with measurement on whether a carrier traps itself."}, "notes": ["A starting distortion around a single atom was calculated for Rb and K, and for no other element.", "The remaining notes are on the crystal's structure and ground state.", "The gap in r²SCAN+rVV10 is typically 20 to 30% too narrow, by our tests."], "caution": "The crystal's structure or ground state is in some doubt; see the notes after the results.", "values": {"trapping_energy_eV": 0.0}, "structure": {"cell": {"a": 8.135, "b": 4.977, "c": 9.38}, "sites": [["Rb", "4c", 0.0209, 0.25, 0.1821], ["K", "4c", 0.1502, 0.25, 0.576], ["S", "4c", 0.2635, 0.25, 0.8923]], "relaxed_in": "r²SCAN+rVV10", "starting_structure": "a calculated one from the Materials Project"}, "ground_state": {"method": "r²SCAN+rVV10", "program": "our DFT code", "energy_above_hull_meV_per_atom": 0, "magnetic_order": "none"}, "notes_on_the_results": {"notes": ["The supercell has 48 atoms, and its images lie 12.4 Å apart. In that cell, at one mean-value k-point, away from Γ, VASP relaxed three starting distortions with PBEsol, in which none bound the electron, and then the likeliest of them with r²SCAN+rVV10. In r²SCAN+rVV10, at that k-point, the undistorted cell's lowest empty orbital is 48% on Rb, 30% on K and 22% on S, counting only what lies within spheres about the atoms, which would miss much of it if it is s-like.", "No self-trapped electron was found. From the likeliest starting structure it spread too far to count as localised in both functionals, even when the forces that it exerts on the atoms were artificially increased. So the trapping energy is given as 0. A large polaron, wider than the cell, isn't ruled out.", "The remaining notes are on the crystal's structure and ground state.", "Learned potentials relaxed some other structures of this formula and put them higher, and DFT didn't calculate them, so one may still be lower."]}, "run_times": {"this_property": ["Our DFT code, r²SCAN single point, 2 runs (12 atoms): 12 s (24 k-points) and 26 s (108 k-points) on 4 vCPUs (AMD EPYC).", "Our DFT code, r²SCAN single point with band energies (12 atoms, 24 k-points, bands at 54 k-points): 8 s on 16 vCPUs (AMD EPYC).", "Our DFT code, r²SCAN single point with band energies (12 atoms, 24 k-points, bands at 4 k-points): 13 s on 4 vCPUs (AMD EPYC).", "Our DFT code, r²SCAN DFPT Γ-point phonons, permittivity and Born charges with their ground state (12 atoms, 54 k-points, further k-points of its own for the field's response): 37 s on 16 vCPUs (AMD EPYC)."]}}